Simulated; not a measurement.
{"formula": "FeNiPt2", "space_group": "P4/mmm", "property": "band gap", "method": {"name": "HSE06, without phonons or spin–orbit coupling", "program": "dft", "known_error": "In our tests HSE06 closed several narrow gaps, of up to 0.3 eV, and an optical one of 0.75 eV. A zero can also be false where the real crystal has a lower symmetry."}, "notes": ["The remaining notes are on the crystal's structure and ground state.", "A crystal with this formula and space group has been made, but this one began from another, predicted structure, and needn't have the same arrangement of atoms.", "r²SCAN puts the magnetic metals Cr, Fe and Co too low in energy beside many of their compounds, so one that has been made can seem unstable, most of all where that element is among its competing phases.", "r²SCAN can give a metal moments that are too large, or that the real one lacks, and can choose the wrong order."], "caution": "The crystal's structure or ground state is in some doubt; see the notes after the results.", "values": {"band_gap_eV": 0.0}, "structure": {"cell": {"a": 2.715, "c": 7.335}, "sites": [["Fe", "1a", 0, 0, 0], ["Ni", "1b", 0, 0, 0.5], ["Pt", "2h", 0.5, 0.5, 0.2532]], "relaxed_in": "r²SCAN", "starting_structure": "a calculated one from the Alexandria database"}, "ground_state": {"method": "r²SCAN", "program": "dft", "energy_above_hull_meV_per_atom": 71, "band_gap_eV": 0.0, "band_gap_with_spin_orbit_eV": 0.0, "magnetic_order": "ferromagnetic"}, "notes_on_the_results": {"notes": ["Neither spin has a gap at the Fermi level in HSE06.", "The remaining notes are on the crystal's structure and ground state.", "The crystal lies 71 meV per atom above another structure of this formula, one from the Materials Project in space group P4/mmm too but with its atoms arranged differently."]}, "run_times": {"this_property": ["HSE06 single point with band energies (4 atoms, 288 k-points, bands at 7 k-points, spin-polarised): 19 s on 16 vCPUs (AMD EPYC).", "HSE06 single point (4 atoms, 288 k-points, spin-polarised): 34 s on 16 vCPUs (Intel Xeon).", "Together these used 14 vCPU-minutes."]}}